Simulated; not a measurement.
{"formula": "HoFe4Al8", "space_group": "I4/mmm", "property": "pair of antisites", "of": {"defect": "Al and Fe on each other's sites", "charge": 0}, "method": {"name": "r²SCAN supercell, relaxed in a fixed cell", "program": "our DFT code", "known_error": "It wasn't checked against measurement; in our tests larger cells changed it by up to 0.52 eV, and may change it by more where the two atoms aren't neighbours or leave their sites."}, "notes": ["Two nearby atoms of unlike elements, from among Al, Fe and Ho, were exchanged in a ferromagnetic supercell of 52 atoms that repeats every 10.0 Å, and all atoms were relaxed in the fixed cell.", "An element's sites are numbered in the order in which the structure lists them.", "The remaining notes are on the crystal's structure and ground state.", "Ho is calculated as trivalent, with its 4f electrons held in the core, so their moment and levels are left out. Its PAW file is pslibrary's, regenerated with an added f projector that was set by agreement with VASP.", "r²SCAN can give a metal moments that are too large, or that the real one lacks, and can choose the wrong order."], "values": {"energy_to_exchange_two_nearby_atoms_eV": 0.69}, "structure": {"cell": {"a": 8.696, "c": 4.993}, "sites": [["Ho", "2a", 0, 0, 0], ["Fe", "8f", 0.25, 0.25, 0.25], ["Al", "8i", 0.3411, 0, 0], ["Al", "8j", 0.2781, 0.5, 0]], "relaxed_in": "r²SCAN", "starting_structure": "a calculated one from the Materials Project"}, "ground_state": {"method": "r²SCAN", "program": "our DFT code", "energy_above_hull_meV_per_atom": 0, "magnetic_order_without_4f_moments": "ferromagnetic"}, "notes_on_the_results": {"notes": ["The cheapest pair is Al2–Fe (2.52 Å), whose exchange takes 0.69 eV.", "The mean distance to the atoms that were nearest to each site goes from 2.65 to 2.61 Å with Fe on Al2's site (7 Al and 3 Fe, which end at 2.45 to 2.78 Å) and from 2.56 to 2.62 Å with Al on Fe's site (3 Fe and 7 Al, which end at 2.48 to 2.76 Å).", "The exchanged atoms' moments: Fe +2.5 μB, against +2.0 on its own site. Each is counted in a sphere whose size follows the atom's shortest bond, so part of a change can come from that. It changes the crystal's net moment by +1.10 μB.", "A learned potential (PET-OMat) gave DFT its first guesses, and found no other low minimum by pushing the atoms around this pair, leaving aside any in which it goes back. Also relaxed: Al1–Fe (2.63 Å), 0.38 eV higher. That comparison is only on the relaxation's coarser k-points. Further pairs were relaxed only with that potential, which puts Al1–Ho (2.97 Å), Al2–Ho (3.16 Å) and Fe–Ho (3.32 Å) higher, though it can misrank them."]}, "run_times": {"this_property": ["The learned potential PET-OMat, relaxations of a supercell with an antisite pair (52 atoms, 5 defect positions): 24 s on 16 vCPUs (Intel Xeon).", "Our DFT code, r²SCAN relaxation in a fixed cell, 3 runs (52 atoms, 3×3×3 k-mesh, spin-polarised, 4 steps): 80 s to 2.6 min each on 16 vCPUs (Intel Xeon), summing to 6.3 min.", "Our DFT code, r²SCAN single point, 3 runs (52 atoms, spin-polarised): from 66 s (3×3×3 k-mesh) to 9.4 min (192 k-points) on 16 vCPUs (Intel Xeon), summing to 12 min.", "Our DFT code, r²SCAN single point, 2 runs (13 atoms, spin-polarised): 17 s (108 k-points) and 39 s (768 k-points) on 4 vCPUs (Intel Xeon 6975P-C).", "Together these used 5.2 vCPU-hours.", "Its runs, timed or not, include those on the perfect crystal."]}}